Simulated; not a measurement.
{"material": "amorphous SiO₂/largely crystalline HfO₂ with an oxide layer of B, at 10.9×10¹⁴ cations/cm²", "family": "thinner and thicker dipole layers between amorphous silica and largely crystalline hafnia", "design": {"dopant": "B", "codopant": null, "share": 50, "cations": 12}, "added_cations_1e14_per_cm2": {"B": 10.88}, "method": "Learned potentials made this structure. NEP89 quenched the two films, and PET-MAD relaxed them, and then, with every mass set to 25 u, melted the middle of the stack at 5000 K, held it at 3200 K for 4.5 ps, cooled it to 1400 K in 9 ps and then to 100 K, and relaxed it. r²SCAN at 500 eV (PAW, Γ point, dipole correction) then relaxed it for up to 12 steps, towards 0.12 eV/Å. Atoms tagged 0 stayed where the potentials put them, and those tagged 2 moved as one body. The undoped stacks' and crystalline oxides' values were calculated beforehand in the DFT code, with the same PAW files. A threshold shift is the vacuum step of a blank, which is the same stack with a layer of HfO₂, less this stack's. The blank's layer has as many cations as this one. What HSE06 adds to the blank is taken from a blank with eight. No cell was tested for whether bonds still join the silica to the hafnia.", "check_against_measurements": "At this dose the method failed its check. With La, Al and Y, mean shifts from the blank were 0.37 V off, where predicting no shift gives 0.29, though the three came out in the measured order. From the stack with no layer, which wasn't the check's zero, they were 0.20 V off. The measured values were interpolated or scaled from other doses, and the other elements and quantities are unchecked at this one. No measured shift was compared for B.", "limits": "There is no silicon channel, gate metal or fixed charge, and the layer was put at the interface by hand. The potentials have no explicit long-range electrostatics. PET-MAD's energies favour large dipoles more than r²SCAN's do, so it probably exaggerates differences between layers. The slab's free faces can set its gap. The melt's height is fixed by an assumed volume for each oxide, which the added thickness mostly repeats.", "note": "This is one small glass. Its step scatters from glass to glass by 0.6 to 1.2 V, depending on the layer, so only the mean of many is a prediction. A state's shares are as the DFT code divides it among the atoms, and another division would give other shares.", "zero_of_the_shifts": "The blank only adds HfO₂ to HfO₂, which should shift nothing, yet its vacuum step lies 0.41 ± 0.05 V from that of the stack with no layer, for an unknown cause. So the zero of these shifts is unsure by about that much, and those from the blank were mostly more negative than the measured ones. This layer's mean shift is negative from the blank and positive from the stack with no layer, so the calculation doesn't show which way it moves a threshold.", "threshold_shift_of_all_cells_V": {"mean": -0.184, "standard_error": 0.105, "cells": 127, "mean_from_the_stack_with_no_layer": 0.22}, "r2SCAN": {"vacuum_step_hafnia_less_silica_eV": -1.334, "slab_gap_eV": 4.324, "highest_filled_state_shares": {"O": 0.95, "Si": 0.0, "Hf": 0.05, "B": 0.0}, "lowest_empty_state_shares": {"O": 0.43, "Si": 0.0, "Hf": 0.57, "B": 0.01}, "threshold_shift_V": -0.104, "largest_force_left_eV_per_angstrom": 0.107, "dopants": {"B": {"effective_coordination_number": 2.95, "oxygen_bond_angstrom": 1.364, "share_of_its_oxygens_on_Si": 0.35, "share_of_its_oxygens_on_Hf": 0.55}}, "Si_O_Si_bridges": 42, "oxygens_on_one_Si": 12, "O_O_bonds": 0}, "structure_from_the_learned_potentials": {"cell_angstrom": [10.5, 10.5, 30.0], "elements": "O Si Si O O Si Si O O Si O O O O O O Si Si O O O O O Si O O O O O Si O O Si Si Si O O O O O Si O Si O O Si O Si O O O O O O Si Si Si O Si O Si O O O O O Si Si Si O O O O O Hf O O O O O Hf O Hf O Hf O O O O Hf O O O O O Hf O Hf Hf O Hf O O Hf Hf O O O O Hf O O Hf O O Hf Hf O Hf Hf O Hf Hf O O O Hf O O O O Hf O Hf O O Hf Hf O O O O O O O B O B O O O O B O B O O O O B O O B B O O O O B B B B O B", "tags": "100010010110110111110011000011111010011100101100100110011100101100100111222212212121221211222221122221211212112212211212111111212112211222111111111111111111111111111111111111", "positions_angstrom": [[2.055, 0.478, 11.71], [0.858, 0.258, 6.749], [0.683, 7.931, 6.401], [0.767, 7.976, 8.031], [5.407, 1.922, 13.068], [5.648, 7.048, 6.656], [1.409, 3.101, 6.814], [7.028, 5.514, 11.52], [6.904, 7.275, 5.604], [3.109, 0.05, 10.546], [9.897, 10.152, 12.922], [8.52, 2.298, 8.277], [6.638, 9.362, 9.723], [6.864, 10.299, 12.227], [2.857, 6.079, 8.121], [2.423, 9.176, 9.956], [0.777, 6.33, 11.877], [5.858, 0.984, 11.778], [0.31, 3.904, 14.41], [0.758, 1.838, 13.035], [10.346, 3.455, 6.556], [1.143, 9.414, 5.867], [1.632, 2.741, 11.051], [9.935, 9.049, 11.718], [4.306, 6.373, 6.0], [8.108, 4.556, 7.055], [7.948, 8.412, 7.688], [8.141, 2.042, 5.803], [8.458, 8.407, 11.551], [7.742, 2.706, 9.727], [4.619, 6.263, 10.153], [9.819, 5.696, 11.543], [5.587, 6.306, 11.465], [8.178, 8.204, 6.067], [6.97, 8.977, 11.287], [1.36, 10.481, 8.272], [1.685, 6.778, 5.873], [3.298, 1.337, 9.547], [10.245, 9.554, 10.174], [1.066, 5.848, 13.389], [8.206, 0.493, 6.357], [6.148, 6.028, 7.804], [5.216, 2.602, 14.555], [6.993, 0.261, 7.452], [9.549, 3.97, 16.664], [0.242, 0.616, 13.954], [1.627, 2.932, 8.401], [8.802, 3.104, 6.88], [0.566, 7.937, 11.972], [5.395, 8.51, 7.385], [6.852, 3.969, 9.306], [8.746, 3.51, 10.751], [1.925, 6.025, 10.727], [9.749, 0.4, 6.871], [2.838, 5.842, 6.527], [2.532, 2.75, 9.696], [8.492, 5.15, 10.84], [5.905, 7.864, 11.71], [6.639, 9.308, 8.12], [1.596, 1.596, 6.181], [9.719, 3.076, 15.253], [2.412, 4.269, 6.241], [4.564, 5.789, 12.632], [6.715, 1.748, 10.575], [9.667, 7.594, 5.878], [8.064, 9.692, 5.362], [3.175, 5.657, 9.698], [0.899, 9.18, 9.122], [7.376, 5.182, 8.372], [8.44, 5.893, 9.364], [6.035, 4.042, 14.627], [3.464, 4.056, 9.768], [4.644, 6.424, 22.826], [4.314, 8.174, 24.637], [3.165, 9.924, 24.211], [7.122, 4.674, 24.591], [8.649, 3.524, 19.812], [9.567, 8.177, 24.634], [7.165, 9.927, 22.632], [6.196, 0.996, 21.099], [0.501, 1.174, 23.105], [9.908, 5.951, 15.178], [5.758, 4.673, 23.113], [8.847, 6.383, 19.977], [3.168, 2.924, 24.209], [1.87, 4.679, 24.587], [7.563, 0.062, 16.52], [7.171, 6.418, 22.63], [9.143, 6.137, 17.483], [7.382, 9.876, 20.456], [4.641, 2.924, 22.818], [4.64, 9.927, 22.827], [9.892, 6.428, 22.822], [1.869, 1.174, 24.577], [9.566, 4.679, 24.638], [0.93, 9.891, 20.463], [1.092, 9.037, 18.656], [8.421, 6.424, 24.214], [5.756, 1.176, 23.116], [9.564, 1.17, 24.633], [8.419, 2.925, 24.22], [2.288, 8.121, 15.056], [1.916, 2.928, 22.625], [1.93, 3.007, 20.497], [4.637, 4.443, 19.017], [7.171, 2.925, 22.633], [2.97, 10.057, 20.074], [9.892, 2.928, 22.829], [0.702, 1.348, 20.916], [9.81, 7.887, 18.677], [9.885, 9.924, 22.816], [7.125, 8.174, 24.583], [5.98, 0.992, 17.661], [1.916, 9.921, 22.624], [1.92, 6.424, 22.625], [7.009, 2.705, 20.381], [6.93, 6.49, 20.303], [4.31, 1.179, 24.637], [5.68, 6.211, 16.289], [3.168, 6.423, 24.212], [3.247, 4.747, 20.474], [3.361, 9.01, 18.261], [1.986, 6.401, 20.471], [5.894, 5.982, 18.556], [0.656, 4.648, 20.893], [9.358, 9.504, 20.087], [0.506, 4.678, 23.11], [9.49, 9.002, 16.921], [1.872, 8.176, 24.582], [7.534, 8.323, 18.866], [3.338, 7.371, 19.433], [8.419, 9.924, 24.213], [7.122, 1.178, 24.592], [9.867, 4.755, 18.911], [6.189, 8.23, 20.982], [4.312, 4.67, 24.632], [0.505, 8.178, 23.106], [5.754, 8.175, 23.113], [7.452, 0.907, 19.069], [5.842, 2.871, 18.707], [6.04, 4.607, 20.789], [3.55, 1.781, 20.668], [0.771, 7.996, 21.067], [0.74, 6.349, 18.877], [4.372, 4.545, 16.856], [4.656, 6.284, 13.881], [3.594, 6.164, 14.796], [7.346, 4.178, 14.964], [6.719, 7.811, 16.714], [2.692, 9.878, 16.597], [0.817, 3.299, 18.574], [3.915, 7.448, 16.728], [3.222, 7.288, 15.554], [5.616, 1.702, 15.83], [6.584, 8.463, 17.863], [3.715, 3.18, 14.906], [7.627, 5.224, 15.827], [2.118, 3.77, 16.529], [5.775, 6.826, 14.399], [8.54, 9.798, 16.684], [4.164, 0.717, 18.555], [4.58, 0.093, 11.254], [0.255, 5.265, 14.336], [1.493, 1.705, 11.922], [8.248, 3.275, 14.551], [5.555, 9.355, 18.113], [9.974, 1.468, 15.163], [3.047, 3.134, 18.591], [1.968, 3.406, 17.824], [3.431, 3.855, 16.059], [2.098, 9.436, 15.481], [3.622, 0.759, 19.82], [1.343, 10.227, 14.677], [9.124, 5.423, 16.258]]}, "structure_after_r2SCAN": {"cell_angstrom": [10.5, 10.5, 30.0], "elements": "O Si Si O O Si Si O O Si O O O O O O Si Si O O O O O Si O O O O O Si O O Si Si Si O O O O O Si O Si O O Si O Si O O O O O O Si Si Si O Si O Si O O O O O Si Si Si O O O O O Hf O O O O O Hf O Hf O Hf O O O O Hf O O O O O Hf O Hf Hf O Hf O O Hf Hf O O O O Hf O O Hf O O Hf Hf O Hf Hf O Hf Hf O O O Hf O O O O Hf O Hf O O Hf Hf O O O O O O O B O B O O O O B O B O O O O B O O B B O O O O B B B B O B", "tags": "100010010110110111110011000011111010011100101100100110011100101100100111222212212121221211222221122221211212112212211212111111212112211222111111111111111111111111111111111111", "positions_angstrom": [[2.296, 0.433, 11.727], [0.858, 0.258, 6.749], [0.683, 7.931, 6.401], [0.767, 7.976, 8.031], [5.534, 1.722, 12.865], [5.648, 7.048, 6.656], [1.409, 3.101, 6.814], [7.105, 5.428, 11.507], [6.904, 7.275, 5.604], [3.206, -0.026, 10.467], [9.945, 9.784, 13.025], [8.52, 2.298, 8.277], [6.697, 9.239, 9.714], [6.98, 10.145, 12.139], [2.857, 6.079, 8.121], [2.436, 9.137, 9.909], [0.884, 6.154, 11.783], [5.976, 0.794, 11.606], [0.657, 3.567, 14.27], [0.627, 1.521, 12.833], [10.346, 3.455, 6.556], [1.143, 9.414, 5.867], [1.654, 2.63, 11.008], [9.974, 8.817, 11.718], [4.306, 6.373, 6.0], [8.108, 4.556, 7.055], [7.948, 8.412, 7.688], [8.141, 2.042, 5.803], [8.507, 8.174, 11.494], [7.749, 2.686, 9.691], [4.703, 6.196, 10.063], [9.906, 5.559, 11.497], [5.645, 6.164, 11.395], [8.178, 8.204, 6.067], [7.033, 8.792, 11.251], [1.36, 10.481, 8.272], [1.685, 6.778, 5.873], [3.342, 1.286, 9.491], [10.287, 9.494, 10.239], [1.291, 5.544, 13.205], [8.206, 0.493, 6.357], [6.148, 6.028, 7.804], [5.483, 2.285, 14.383], [6.993, 0.261, 7.452], [9.851, 3.61, 16.494], [0.427, 0.283, 13.868], [1.627, 2.932, 8.401], [8.802, 3.104, 6.88], [0.649, 7.747, 11.919], [5.395, 8.51, 7.385], [6.852, 3.969, 9.306], [8.761, 3.439, 10.726], [2.003, 5.922, 10.626], [9.749, 0.4, 6.871], [2.838, 5.842, 6.527], [2.57, 2.693, 9.662], [8.552, 5.078, 10.811], [5.932, 7.723, 11.702], [6.639, 9.308, 8.12], [1.596, 1.596, 6.181], [10.055, 2.731, 15.096], [2.412, 4.269, 6.241], [4.605, 5.482, 12.449], [6.79, 1.614, 10.438], [9.667, 7.594, 5.878], [8.064, 9.692, 5.362], [3.258, 5.576, 9.637], [0.899, 9.18, 9.122], [7.376, 5.182, 8.372], [8.474, 5.857, 9.353], [6.358, 3.694, 14.449], [3.54, 3.974, 9.71], [5.104, 5.885, 22.508], [4.774, 7.634, 24.318], [3.625, 9.385, 23.893], [7.583, 4.135, 24.272], [9.06, 3.064, 19.544], [10.027, 7.638, 24.316], [7.626, 9.388, 22.313], [6.613, 0.462, 20.774], [0.962, 0.635, 22.786], [10.181, 5.6, 14.986], [6.218, 4.134, 22.794], [9.294, 5.91, 19.742], [3.628, 2.384, 23.89], [2.331, 4.14, 24.269], [7.955, -0.418, 16.186], [7.631, 5.879, 22.311], [9.464, 5.763, 17.281], [7.794, 9.357, 20.134], [5.102, 2.385, 22.5], [5.1, 9.387, 22.508], [10.353, 5.888, 22.503], [2.329, 0.635, 24.259], [10.026, 4.14, 24.319], [1.383, 9.395, 20.165], [1.539, 8.582, 18.345], [8.882, 5.885, 23.896], [6.216, 0.637, 22.797], [10.024, 0.631, 24.314], [8.88, 2.386, 23.901], [2.489, 7.797, 14.894], [2.376, 2.389, 22.306], [2.337, 2.51, 20.18], [5.05, 3.918, 18.734], [7.632, 2.385, 22.314], [3.402, 9.654, 19.784], [10.352, 2.389, 22.51], [1.155, 0.84, 20.608], [10.242, 7.423, 18.42], [10.346, 9.385, 22.498], [7.585, 7.634, 24.264], [6.422, 0.527, 17.36], [2.376, 9.382, 22.305], [2.38, 5.884, 22.306], [7.444, 2.184, 20.067], [7.373, 5.955, 20.025], [4.771, 0.639, 24.318], [6.021, 5.81, 16.086], [3.628, 5.884, 23.894], [3.655, 4.261, 20.15], [3.757, 8.609, 17.963], [2.427, 5.924, 20.146], [6.287, 5.492, 18.292], [1.084, 4.142, 20.593], [9.783, 9.029, 19.8], [0.967, 4.139, 22.791], [9.907, 8.568, 16.657], [2.333, 7.637, 24.263], [7.983, 7.818, 18.58], [3.739, 6.977, 19.175], [8.88, 9.384, 23.895], [7.582, 0.639, 24.273], [10.263, 4.304, 18.636], [6.631, 7.69, 20.679], [4.773, 4.131, 24.313], [0.966, 7.638, 22.788], [6.214, 7.636, 22.794], [7.906, 0.435, 18.762], [6.287, 2.384, 18.38], [6.458, 4.069, 20.491], [4.034, 1.383, 20.32], [1.174, 7.485, 20.732], [1.168, 5.859, 18.557], [4.678, 4.214, 16.636], [4.707, 5.885, 13.732], [3.634, 5.766, 14.611], [7.674, 3.802, 14.771], [7.086, 7.385, 16.441], [3.089, 9.578, 16.326], [1.182, 2.807, 18.306], [4.219, 7.088, 16.466], [3.414, 6.924, 15.364], [5.959, 1.328, 15.577], [7.015, 8.004, 17.613], [3.995, 2.863, 14.727], [7.947, 4.857, 15.624], [2.405, 3.529, 16.322], [5.849, 6.42, 14.219], [8.949, 9.34, 16.388], [4.608, 0.257, 18.236], [4.718, -0.084, 11.051], [0.543, 4.926, 14.164], [1.537, 1.561, 11.842], [8.588, 2.905, 14.369], [6.017, 8.906, 17.915], [10.313, 1.13, 15.157], [3.426, 2.635, 18.243], [2.315, 2.982, 17.554], [3.707, 3.578, 15.844], [2.41, 9.146, 15.255], [4.081, 0.336, 19.502], [1.675, 9.969, 14.441], [9.415, 5.077, 16.061]]}, "run_times": ["melt and quench of 2 cells with the learned potential PET-MAD, 64 runs (174 atoms): 2,327 to 4,877 s each on 4 vCPUs (AMD EPYC, Intel Xeon).", "r²SCAN relaxation, 128 runs (174 atoms): 106 to 581 s each on 16 vCPUs (AMD EPYC, Intel Xeon).", "HSE06 single point, 4 runs (174 atoms): 406 to 969 s each on 16 vCPUs (AMD EPYC, Intel Xeon)."]}